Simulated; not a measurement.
{"formula": "Nb6GeSb", "space_group": "Pm-3", "property": "Mössbauer parameters", "of": {"nucleus": "121Sb"}, "method": {"name": "r²SCAN", "program": "dft", "known_error": "In our tests its isomer shifts missed 16 measured ones by 0.5 mm/s on average, and its quadrupole couplings missed 83 measured ones of various elements, three of them Sb's, by 10% in the median."}, "notes": ["The parameters are for atoms at rest. Velocities are for the γ ray of 37.13 keV.", "The isomer shift is against InSb, from the density at the nucleus by a straight line that is fitted to the measured shifts of 16 sites. In our tests that line put InSb itself at +0.47 mm/s, and not at zero. How well it ranks similar crystals hasn't been tested.", "The values leave out spin–orbit coupling."], "structure": {"cell": {"a": 5.217}, "sites": [["Nb", "6f", 0.2469, 0, 0.5], ["Ge", "1a", 0, 0, 0], ["Sb", "1b", 0.5, 0.5, 0.5]], "relaxed_in": "r²SCAN", "starting_structure": "a calculated one, made by putting other elements into a structure from the Materials Project or the Crystallography Open Database and relaxing it with the learned potential PET-OMat"}, "values": {"sites": {"Sb": {"isomer_shift_mm_per_s": 3.31, "quadrupole_coupling_mm_per_s": 0}}}, "ground_state": {"method": "r²SCAN", "program": "dft", "energy_above_hull_meV_per_atom": 40, "magnetic_order": "none"}, "notes_on_the_results": {"notes": ["By Löwdin's projections, Sb's valence shell holds 1.33 s and 3.47 p electrons. These counts move charge from anions to cations, so they compare only between sites with like neighbours, and to about 0.03 electron. In a few test crystals an s electron was worth about −19 mm/s of shift, and a p electron +1."]}, "run_times": {"this_property": ["r²SCAN single point with electric field gradients (8 atoms, 2,662 k-points): 8 s on 16 vCPUs (AMD EPYC).", "r²SCAN single point with electric field gradients (8 atoms, 1,372 k-points): 16 s on 4 vCPUs (AMD EPYC).", "r²SCAN single point (8 atoms, 686 k-points): 17 s on 4 vCPUs (AMD EPYC).", "Together these used 4.3 vCPU-minutes."]}}